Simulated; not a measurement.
{"conductor": "Al3Ir (space group P6_3/mmc)", "space_group": "P6_3/mmc (194)", "shape": "a free-standing wire along [10-10]", "atoms_in_the_bare_cut's_repeat": "Al18Ir6", "nominal_diameter_nm_at_r²SCAN's_lattice": 0.79, "series": ["The wires of Al3Ir (space group P6_3/mmc) along [10-10]", "Conductors' bare wires of about 0.8 nm in diameter"], "about": "The ballistic conductance counts the channels that are open along the current, with the atoms at rest. It's the most that this perfect periodic structure could pass, with ideal contacts, and isn't a resistivity: a real line conducts far less once it's longer than a mean free path, and roughness can scatter its surface's states most.", "method": "Plane-wave PAW DFT in VASP, in r²SCAN, PBEsol, RPBE and PBEsol+SOC, at 450 eV, with the datasets Al and Ir, about 11 Å of vacuum and no dipole correction. The structure is r²SCAN's, and in PBEsol and RPBE it's scaled evenly to that method's own bulk volume, without being relaxed again. PBEsol+SOC adds spin–orbit coupling to PBEsol's converged potential, without further self-consistency. The self-consistent run, which gives the work function, has a Gaussian smearing of 0.06 eV, and k-points that span 60 Å or more. In its fixed potential we took the bands and their slopes at 27 k-points in r²SCAN, on a mesh that is 3 times as fine near the Fermi level. Our own script then continued each level linearly across its cell of that mesh, found the chemical potential at 300 K, and averaged the number of open channels over the electrons' energies. The bulk's values are calculated likewise, along the same direction. The nominal diameter and cross-section are those of a cylinder that holds the conductor's atoms at the bulk's mean volume for an atom. The excess energy is at 0 K, over as much of the bulk crystal as its atoms make. 1 fΩ m² is 10⁻¹⁵ Ω m², and one quantum is 77.5 µS.", "structure_found_by": "Of the round cuts of about this diameter through the crystal, we took the one that breaks the fewest bonds for its girth and keeps near the formula, by a count of bonds and not by DFT. It keeps r²SCAN's bulk lattice along its axis, in the shortest repeat. PBEsol relaxed all its atoms, both as cut and from a shaken start with no symmetry. The shaken one ended no lower, to within 8 meV, so r²SCAN then relaxed the other. Longer repeats and other packings weren't searched, so it needn't be the lowest form, and a real wire might reconstruct or break up. r²SCAN's relaxation has 0.1 eV of smearing, and k-points that span 80 Å or more. With those it also tried a start with parallel moments and one with mixed signs. No moment of 0.1 μB stayed that lowers the cell by 3 meV, so the final runs start with no spin. r²SCAN was also searched again with its final run's settings, from parallel and mixed moments, and the lowest settled state is taken if it's over 3 meV lower, in that method alone and with no further relaxation.", "tests": "Our sums gave free electrons' exact conductance within 1% in one, two and three dimensions, but they can miscount at a node or a small gap, usually upwards, unless the mesh there is very fine. Several metals' bulk conductances are within about 1% of those that a second code, our DFT code, gave by another method, and CoSi's and CuAl2's within 3%. A finer mesh moved most tested bulks' by at most about 1%. In six wires, of Cu, Ru, Mo, NiAl, CoSi and NbAs, a cutoff of 600 eV, 5 Å more vacuum or denser k-points in the self-consistent run moved r²SCAN's conductance by at most 1.3%, its excess energy by 0.2% and its work function by 0.09 eV (2%). Two other settings matter more. ", "lab_check": "The conductance hasn't been checked against measurements. The work functions missed our check, on 24 clean faces of ten elements, in films of 1.5 nm or more, against Derry, Kern and Worth's recommended values (as arXiv:1902.07811 quotes them). On average r²SCAN's were 0.28 eV (5.9%) off, PBEsol's 0.20 eV (4.2%) and RPBE's 0.41 eV (8.7%), mostly too low, where our mark was 5%. Their changes between faces were 38 to 43% off, against a mark of 35%, though about 89% had the right sign.", "results": {"r²SCAN": {"ballistic_conductance_along": {"[10-10]": {"in_quanta_of_2e2_over_h": 3.98, "per_area_of_the_cross_section_per_fOhm_m2": 0.622, "the_bulk's_per_fOhm_m2": 0.234, "over_the_bulk's": 2.66, "quanta_with_the_chemical_potential_shifted_by_eV": {"-0.2": 4.32, "-0.1": 4.19, "+0.1": 2.64, "+0.2": 2.11}, "conductivity_over_the_bulk's_if_all_states_had_one_lifetime": 2.05}}, "density_of_states_at_the_chemical_potential_per_eV_and_atom_of_the_conductor": 0.436, "the_bulk's_density_of_states": 0.224, "work_function_eV": 4.43, "excess_energy_eV_per_atom": 0.882, "excess_energy_per_nominal_surface_J_m2": 1.84}, "PBEsol": {"lengths_scaled_by": 0.9998, "ballistic_conductance_along": {"[10-10]": {"in_quanta_of_2e2_over_h": 3.72, "per_area_of_the_cross_section_per_fOhm_m2": 0.582, "the_bulk's_per_fOhm_m2": 0.264, "over_the_bulk's": 2.2, "quanta_with_the_chemical_potential_shifted_by_eV": {"-0.2": 3.71, "-0.1": 4.08, "+0.1": 2.52, "+0.2": 2.04}, "conductivity_over_the_bulk's_if_all_states_had_one_lifetime": 1.49}}, "density_of_states_at_the_chemical_potential_per_eV_and_atom_of_the_conductor": 0.461, "the_bulk's_density_of_states": 0.249, "work_function_eV": 4.41, "excess_energy_eV_per_atom": 0.888, "excess_energy_per_nominal_surface_J_m2": 1.85}, "RPBE": {"lengths_scaled_by": 1.0118, "ballistic_conductance_along": {"[10-10]": {"in_quanta_of_2e2_over_h": 3.73, "per_area_of_the_cross_section_per_fOhm_m2": 0.57, "the_bulk's_per_fOhm_m2": 0.255, "over_the_bulk's": 2.24, "quanta_with_the_chemical_potential_shifted_by_eV": {"-0.2": 3.46, "-0.1": 4.05, "+0.1": 2.52, "+0.2": 1.8}, "conductivity_over_the_bulk's_if_all_states_had_one_lifetime": 1.5}}, "density_of_states_at_the_chemical_potential_per_eV_and_atom_of_the_conductor": 0.477, "the_bulk's_density_of_states": 0.251, "work_function_eV": 4.3, "excess_energy_eV_per_atom": 0.739, "excess_energy_per_nominal_surface_J_m2": 1.5}, "PBEsol+SOC": {"lengths_scaled_by": 0.9998, "ballistic_conductance_along": {"[10-10]": {"in_quanta_of_2e2_over_h": 3.23, "per_area_of_the_cross_section_per_fOhm_m2": 0.506, "the_bulk's_per_fOhm_m2": 0.261, "over_the_bulk's": 1.94, "quanta_with_the_chemical_potential_shifted_by_eV": {"-0.2": 2.22, "-0.1": 2.53, "+0.1": 2.25, "+0.2": 1.88}, "conductivity_over_the_bulk's_if_all_states_had_one_lifetime": 1.19}}, "density_of_states_at_the_chemical_potential_per_eV_and_atom_of_the_conductor": 0.473, "the_bulk's_density_of_states": 0.254}}, "agreement_on_the_conductance_per_area": {"[10-10]": {"range_across_methods_as_percent_of_their_mean": 20, "it_is": "above the bulk's in every method"}}, "inside_the_wire": {"about": "In r²SCAN. The shares of the conductance along [10-10] weigh each state by its projections on the atoms' spheres, which favour d orbitals.", "a_bond_joins_atoms_of_the_ideal_cut_within_A": 3.06, "percent_of_the_bulk's_bonds_lost": 29, "mean_change_in_a_bond's_length_percent": -0.8, "widest_distance_across_between_nuclei_A": 7.3, "percent_of_atoms_that_lost_a_bond": 83, "percent_of_the_conductance_on_those": 97}, "structure_in_r²SCAN": {"repeat_A": [[7.3947, 0.0, 0.0]], "currents'_directions": {"[10-10]": [1.0, 0.0, 0.0]}, "atoms_A": [["Al", 4.982, 4.699, 7.634], ["Al", 2.411, 4.7, 8.648], ["Al", -0.209, 4.7, 9.843], ["Al", 0.208, 4.7, 6.437], ["Ir", 4.725, 4.7, 10.091], ["Ir", 2.67, 4.7, 6.191], ["Al", 6.138, 7.073, 8.646], ["Al", 1.254, 7.074, 7.636], ["Al", 1.254, 2.327, 7.635], ["Al", 6.139, 2.325, 8.645], ["Ir", 6.347, 6.678, 6.266], ["Ir", 1.049, 6.678, 10.016], ["Al", 3.522, 6.882, 10.173], ["Al", 3.522, 2.519, 10.171], ["Al", 3.874, 6.882, 6.109], ["Al", 3.873, 2.518, 6.109], ["Ir", 1.049, 2.722, 10.015], ["Ir", 6.346, 2.722, 6.265], ["Al", 5.199, 4.7, 5.089], ["Al", 2.195, 4.7, 11.193], ["Al", 6.18, 6.668, 11.2], ["Al", 1.217, 6.668, 5.082], ["Al", 1.216, 2.733, 5.081], ["Al", 6.179, 2.732, 11.199]]}, "run_times": ["r²SCAN relaxation of a bulk crystal, in VASP, 2 runs (8 atoms): 83 to 162 s each on 16 vCPUs (AMD EPYC, Intel Xeon).", "r²SCAN bands of a bulk crystal, in VASP (8 atoms): 291 s on 32 vCPUs (AMD EPYC).", "PBEsol relaxation of a bulk crystal, in VASP, 2 runs (8 atoms): 23 to 60 s each on 16 vCPUs (AMD EPYC, Intel Xeon).", "PBEsol bands of a bulk crystal, in VASP (8 atoms): 120 s on 32 vCPUs (Intel Xeon).", "RPBE relaxation of a bulk crystal, in VASP, 2 runs (8 atoms): 17 to 88 s each on 16 vCPUs (AMD EPYC).", "RPBE bands of a bulk crystal, in VASP (8 atoms): 118 s on 32 vCPUs (AMD EPYC).", "PBEsol bands with spin–orbit coupling of a bulk crystal, in VASP (8 atoms): 582 s on 32 vCPUs (Intel Xeon).", "PBEsol relaxation of a wire, in VASP, which ended unfinished, 2 runs (24 atoms): 568 to 797 s each on 32 vCPUs (AMD EPYC, Intel Xeon).", "PBEsol relaxation of a wire, in VASP, 2 runs (24 atoms): 133 to 162 s each on 32 vCPUs (AMD EPYC, Intel Xeon).", "r²SCAN relaxation of a wire, in VASP (24 atoms): 1,242 s on 32 vCPUs (AMD EPYC).", "r²SCAN single point of a wire, in VASP, 4 runs (24 atoms): 594 to 951 s each on 32 vCPUs (AMD EPYC, Intel Xeon).", "r²SCAN bands of a wire, in VASP (24 atoms): 858 s on 32 vCPUs (Intel Xeon).", "r²SCAN single point of a bulk crystal, in VASP (8 atoms): 354 s on 16 vCPUs (AMD EPYC).", "PBEsol bands of a wire, in VASP (24 atoms): 627 s on 32 vCPUs (Intel Xeon).", "PBEsol single point of a bulk crystal, in VASP (8 atoms): 90 s on 16 vCPUs (Intel Xeon).", "RPBE bands of a wire, in VASP (24 atoms): 553 s on 32 vCPUs (AMD EPYC).", "RPBE single point of a bulk crystal, in VASP (8 atoms): 86 s on 16 vCPUs (Intel Xeon).", "PBEsol bands with spin–orbit coupling of a wire, in VASP (24 atoms): 1,671 s on 32 vCPUs (AMD EPYC)."]}